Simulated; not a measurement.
{"formula": "NbVCu", "space_group": "P2_1/m", "property": "Bader charges", "method": {"name": "r²SCAN, with Bader's analysis of the density", "program": "our DFT code", "known_error": "In our tests on over 100 crystals, our DFT code's and VASP's mean charges of an element differed by 0.01 e in the median, and by about 0.3 e at most, in perchlorates, where our DFT code's match a calculation with all the electrons."}, "notes": ["A Bader charge is not an oxidation state: in a salt it's usually smaller, and in an alloy it also counts how the atoms share the space.", "Our own script averages the atoms' charges, and gives any maximum of the density on a bond between two like atoms of a non-metal or metalloid to those atoms.", "Electrons between the atoms, as in an electride, count as an atom's unless the density has a maximum there."], "caution": "The crystal's structure or ground state is in some doubt; see the notes after the results.", "values": {"mean_charges_e": {"Nb": 0.38, "V": 0.24, "Cu": -0.62}, "mean_basin_volumes_Å3": {"Nb": 15.9, "V": 13.0, "Cu": 14.2}}, "structure": {"cell": {"a": 2.611, "b": 4.366, "c": 7.581, "beta": 92.72}, "sites": [["Nb", "2e", 0.0063, 0.25, 0.2302], ["V", "2e", 0.6632, 0.25, 0.57], ["Cu", "2e", 0.4556, 0.25, 0.9078]], "relaxed_in": "r²SCAN", "starting_structure": "a calculated one from the Alexandria database"}, "ground_state": {"method": "r²SCAN", "program": "our DFT code", "energy_above_hull_meV_per_atom": 75, "magnetic_order": "antiferromagnetic"}, "notes_on_the_results": {"notes": ["The remaining notes are on the crystal's structure and ground state.", "DFT often gives a metal weak moments that the real one lacks, so this one's may not be real.", "In its magnetic order, a distortion strains the crystal by up to 0.4% and shifts atoms by up to 0.01 Å, which is averaged out in the structure that is given."]}, "run_times": {"this_property": ["Our DFT code, r²SCAN single point with Bader charges (12 atoms, 540 k-points, spin-polarised): 47 s on 16 vCPUs (AMD EPYC)."]}}